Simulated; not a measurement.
{"film": "amorphous In–Zn oxide (In:Zn = 1:2)", "defect": "one added H", "method": "Plane-wave PAW DFT in VASP 6.6.1, with the potentials In_d, Ga_d_GW, Zn, O and H, at 450 eV, in a periodic amorphous cell of about 72 metal atoms, made self-consistent at the one k-point (¼, ¼, ¼). Each run begins with a rough one in PBEsol, which in a charged cell gives a BRMIX warning, as it starts from neutral atoms. Every run is a single point at a structure that r²SCAN relaxed in our DFT code, in a cell that a learned potential had quenched. A defect's structure is a minimum from a search about one site. It needn't be the lowest there, nor its charge the stable one. The cell has one defect for about 100 O, and a uniform background cancels any charge. Its O are matched to the perfect film's by the least movement, which also names any vacant site, and a distance from the defect is from the nearest of that site and its H. r²SCAN and LAK are meta-GGAs, and HSE06 is a screened hybrid. A shift is a core electron's binding energy, as XPS sees it, less its element's mean in the perfect cell. An initial-state shift has no hole, and is that of the depth of r²SCAN's 1s level, for the metals too. A shift with the hole comes from the cost in total energy of taking an electron from one atom's O 1s, In 3d, Ga 2p or Zn 2p shell and out of the cell, while the valence electrons relax, without spin, and the atoms and the other core electrons are held. That cost less the 1s level's depth is set against its mean over eight O, or two atoms of that metal, drawn at random from the perfect cell, and the difference is added to the initial-state shift. A defect's cell is aligned with the perfect one on the levels of the half of the atoms that lie furthest from the defect. The atoms described are any hydroxyl's O, the nearest metal to any H on metal and, where electrons are trapped, the nearby metal or pair of metals whose spheres gain most s electrons in r²SCAN. Beside an H, those must also match the metals that hold the electrons in our DFT code. If that leaves no O or no metal, the most changed one is added, which is that within 4 Å whose 1s level the defect moves most, up or down. In, Ga and Zn count as bonded to O within 2.65, 2.35 and 2.5 Å, and to H within 2.45, 2.2 and 2.25, and H to O within 1.3.", "film's_making": "The film is modelled by 7 cubic, periodic and stoichiometric cells of 156 atoms, with no surface and no hydrogen of their own. A learned potential cooled each from a melt, at 10 K/ps from 1,900 to 700 K, at no pressure. 1 more of this film's cells was dropped for beginning to crystallise. r²SCAN relaxed the cells to zero pressure, though a cube keeps a shear stress of about 1 GPa, and aged them: it put a vacancy (neutral, and +2) or a proton at each O, or a hydride beside each metal atom, relaxed, undid that and relaxed again, and kept any form that was over 0.04 eV lower with no O–O or metal–metal bond. A wider search can still find lower ones. A sputtered or ALD film isn't made so, and its structure may differ.", "known_errors": "An initial-state shift can have the wrong sign beside a defect: in our first 450 or so defects, r²SCAN's hole added 0.4 to 1.0 eV at a hydroxyl, and took 0.3 to 1.0 eV from a metal with trapped electrons, 0.2 ± 0.1 from a hydride's metal and 0.1 ± 0.2 from an O beside a vacancy. Beside a charged defect that was alone, with no free carriers, the shifts would be roughly 0.2 eV higher for each positive charge and lower for each negative one, which can be 100% of them, and that isn't added. The few drawn atoms leave the zero of the shifts with a hole unsure by about 0.04 eV, or 8% of a shift of 0.5 eV. In five defects' cells, a cutoff of 600 eV or four k-points moved r²SCAN's shifts by at most 0.01 eV, or 2% of their mean size. Between gases, such shifts were within about 5% of those of PySCF with all electrons, though each metal had only two or three gases. No larger cell was tried, and no second code has repeated a film.", "lab_check": "Against hydroxyls' measured O 1s shifts in eight crystalline hydroxides and oxyhydroxides, r²SCAN's were 14% (0.16 eV) off on average, mostly too small, which passes our bar of 25%. LAK's and HSE06's were 12% off. In amorphous InGaZnO₄, ZnGa₂O₄ and ZnAl₂O₄, seven separations of O 1s from a metal's line, less the same in that metal's own oxide, were 92% (0.23 eV) off in r²SCAN, which misses that bar, though the sources themselves scatter by 0.1 to 0.3 eV. The shifts of metal–metal bonds in GaSe and InSe had the right sign and were 33% too small, but are too few for a test. No shift at a vacancy or a hydride was checked.", "series": "XPS shifts: added H atoms in amorphous In–Zn oxide (In:Zn = 1:2)", "cell": {"name": "cell 3, site 136", "atoms_with_no_defect": "In24 Zn48 O84", "side_Å": 12.44, "film's_density_g/cm³": 6.17}, "charge": "+1", "hydrogen_is": "a hydroxyl", "atoms_within_4_Å_of_the_defect_or_described_below,_by_their_numbers_in_this_cell,_xyz_in_Å": "H 156: 0.00 0.00 0.00; O 74: 0.90 -0.31 0.20; O 150: -0.66 1.33 -1.31; Zn 63: 1.57 1.01 -1.43; Zn 46: -0.98 -0.86 -2.09; Zn 30: 0.91 -2.33 -0.03; In 23: 1.37 0.48 2.15; Zn 58: -0.03 2.64 0.11; O 111: -1.58 -2.27 -0.23; O 93: -0.70 -0.23 2.78; In 20: -2.16 -1.26 1.52; O 107: 0.52 -2.09 -2.00; O 136: -2.59 0.81 1.20; Zn 36: -2.61 1.26 -0.72; O 95: 0.28 2.36 2.02; O 110: 1.71 2.85 -0.67; O 103: -2.91 -0.35 -1.84; O 131: 3.14 0.05 -1.89; In 16: -1.67 1.83 2.87; O 138: 3.36 1.22 1.32; O 78: 2.11 -1.31 2.95; O 124: -0.66 -0.05 -3.82; O 127: 2.91 -2.66 -0.36", "atoms": [{"line": "O 1s of atom 74", "is": "a hydroxyl's O", "neighbours_(and_how_many_O_each_metal_has)": "Zn at 2.04 Å (4 O), In at 2.16 Å (6 O), Zn at 2.20 Å (5 O); H at 0.974 Å", "from_the_defect_Å": 0.97, "in_the_perfect_film": "Zn at 1.92 Å (4 O), Zn at 1.98 Å (5 O), In at 2.07 Å (6 O)", "moved_from_there_Å": 0.09, "initial-state_shift_in_r²SCAN_eV": 1.36, "of_which_the_change_from_the_perfect_film_eV": 1.67, "shift_with_the_hole_eV": {"r²SCAN": 2.05, "LAK": 2.24, "HSE06": 2.09}}, {"line": "Zn 2p of atom 46", "is": "the most changed metal within 4 Å", "neighbours": "O at 1.94, 1.95, 2.01, 2.35 and 2.41 Å; nearest metal Zn at 3.00 Å", "from_the_defect_Å": 2.47, "in_the_perfect_film": "O at 1.97, 2.00, 2.08, 2.18 and 2.35 Å; nearest metal Zn at 2.92 Å", "moved_from_there_Å": 0.26, "initial-state_shift_in_r²SCAN_eV": 0.01, "of_which_the_change_from_the_perfect_film_eV": 0.25, "shift_with_the_hole_eV": {"r²SCAN": 0.08, "LAK": 0.09, "HSE06": 0.08}}], "other_atoms_within_4_Å": {"columns": "the atom (and its neighbours), its distance from the defect in Å, its initial-state shift in r²SCAN, and the change in that from the perfect film, in eV", "rows": ["O 150 (InZn4) 1.98 0.19 0.30", "Zn 63 (5 O) 2.35 0.20 0.18", "Zn 30 (4 O) 2.51 0.20 0.16", "In 23 (6 O) 2.60 -0.13 0.22", "Zn 58 (4 O) 2.64 0.02 0.12", "O 111 (In2Zn2) 2.77 0.05 0.05", "O 93 (In4) 2.88 -0.04 0.05", "In 20 (5 O) 2.93 0.27 0.02", "O 107 (In2Zn2) 2.94 -0.09 0.21", "O 136 (In2Zn2) 2.97 0.08 0.09", "Zn 36 (4 O) 2.99 0.23 0.17", "O 95 (In2Zn2) 3.12 0.24 0.09", "O 110 (In2Zn2) 3.39 0.13 0.15", "O 103 (InZn3) 3.46 0.15 0.23", "O 131 (InZn3) 3.67 -0.10 0.12", "In 16 (6 O) 3.79 0.22 0.01", "O 138 (In2Zn2) 3.81 0.20 0.11", "O 78 (In2Zn, was In3Zn) 3.85 -0.14 0.02", "O 124 (InZn2, was InZn3) 3.88 -0.80 0.05", "O 127 (In2Zn3) 3.95 0.05 0.13"]}, "initial-state_shifts_in_r²SCAN_of_the_cell's_83_O_other_than_a_hydroxyl's": {"mean_change_from_the_perfect_film_of_the_13_within_4_Å_eV": 0.12, "greatest_eV": {"here": 0.62, "at_the_same_sites_in_the_perfect_film": 0.62}, "number_over_+0.8_eV": {"here": 0, "at_the_same_sites_in_the_perfect_film": 0}}, "rough_addition_to_the_shifts_beside_the_defect_if_it_were_alone,_with_no_background_or_free_carriers,_as_a_point_charge_in_the_film's_calculated_static_permittivity_eV": 0.19, "mean_seconds_for_one_hole_on_16_vCPUs,_with_the_last_two_starting_from_r²SCAN's_orbitals": {"the start in PBEsol": 222, "r²SCAN": 440, "LAK": 382, "HSE06": 2106}, "run_times": ["r²SCAN ground state, with core levels and field gradients, in VASP, 2 runs (156 to 157 atoms): 632 to 704 s each on 16 vCPUs (AMD EPYC).", "single points with a core hole in r²SCAN, then LAK, then HSE06, in VASP, 2 runs (157 atoms): 2,908 to 3,395 s each on 16 vCPUs (AMD EPYC, Intel Xeon).", "LAK ground state, with core levels and field gradients, in VASP (157 atoms): 774 s on 16 vCPUs (AMD EPYC).", "HSE06 ground state, with core levels and field gradients, in VASP (157 atoms): 3,074 s on 16 vCPUs (AMD EPYC)."]}